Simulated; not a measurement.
{"formula": "Ni3N", "space_group": "P6_322", "property": "phonon spectrum", "method": {"name": "harmonic phonons by finite displacements in r²SCAN", "program": "The DFT code for the forces and phonopy 4.13 for the interpolation, with our own scripts for the force constants and sums", "known_error": "In our tests on crystals that r²SCAN makes metals without moments, the entropy at 298 K was typically 2% from the measured one and at worst 13% too low (13 crystals), the highest optical frequency at Γ, without any longitudinal shift, typically 4% and at worst 14% (14), and the zone's boundary wasn't tested."}, "notes": ["The force constants are from frozen waves at 12 distinct wavevectors, on a superlattice that is at least 16 Å across.", "The electrons are smeared by 0.15 eV, which weakens any anomaly that comes from the Fermi surface.", "The sums over the modes are given whether or not the crystal survives to each temperature, and leave out anharmonicity, thermal expansion and the electrons' part.", "The k-points can move a metal's low modes far: in our tests a denser mesh raised one by half in one metal, and made a large imaginary one real in another.", "An instability that the Fermi surface causes between the calculated wavevectors could be missed, as could a weak one to a uniform strain.", "The Debye temperature is that of a Debye spectrum with the same mean frequency, and can lie far from the usual one, which rests on the sound waves.", "The dispersion's lines are in the reciprocal axes of the conventional cell, and run from Γ up to the wave that doubles the primitive cell. A point with * is interpolated, which is least sure for the lowest branches, and can make a real mode imaginary."], "values": {"has_imaginary_modes": false, "highest_frequency_cm-1": 623, "optical_frequencies_at_gamma_cm-1": [141, 141, 168, 168, 170, 170, 180, 200, 216, 216, 224, 238, 242, 242, 328, 524, 553, 553, 592, 592, 623], "frequencies_at_zone_boundary_cm-1": {"A": [98, 98, 120, 120, 149, 149, 180, 180, 199, 199, 208, 208, 214, 214, 232, 232, 279, 279, 564, 564, 588, 588, 590, 590], "M": [100, 107, 110, 141, 142, 159, 171, 174, 185, 190, 195, 198, 217, 218, 220, 235, 266, 309, 542, 555, 572, 589, 606, 607], "L": [118, 118, 142, 142, 147, 147, 151, 151, 167, 167, 204, 204, 218, 218, 232, 232, 306, 306, 536, 536, 576, 576, 620, 620]}, "dispersion_cm-1": {"(ζ, 0, 0)": {"ζ = 0": [0, 0, 0, 141, 141, 168, 168, 170, 170, 180, 200, 216, 216, 224, 237, 241, 241, 328, 524, 553, 553, 592, 592, 623], "ζ = 1/8*": [31, 35, 64, 141, 142, 158, 162, 170, 175, 187, 202, 211, 214, 222, 240, 240, 243, 327, 527, 551, 556, 592, 593, 620], "ζ = 1/4": [60, 67, 117, 136, 146, 147, 157, 170, 179, 192, 202, 207, 210, 218, 234, 238, 252, 323, 536, 548, 563, 594, 597, 612], "ζ = 3/8*": [85, 93, 123, 141, 144, 154, 166, 173, 179, 193, 196, 203, 212, 217, 227, 236, 261, 315, 542, 549, 570, 593, 603, 606], "ζ = 1/2": [100, 107, 110, 141, 142, 159, 171, 174, 185, 190, 195, 198, 217, 218, 220, 235, 266, 309, 542, 555, 572, 589, 606, 607]}, "(ζ, ζ, 0)": {"ζ = 0": [0, 0, 0, 141, 141, 168, 168, 170, 170, 180, 200, 216, 216, 224, 237, 241, 241, 328, 524, 553, 553, 592, 592, 623], "ζ = 1/6*": [70, 76, 129, 133, 143, 152, 155, 172, 178, 191, 203, 207, 207, 218, 232, 238, 255, 320, 539, 548, 565, 596, 597, 610], "ζ = 1/4": [97, 102, 120, 140, 147, 157, 169, 172, 180, 196, 200, 202, 208, 218, 225, 234, 270, 306, 543, 557, 572, 592, 596, 610], "ζ = 1/3*": [110, 112, 112, 146, 146, 155, 169, 169, 190, 198, 200, 202, 202, 220, 220, 232, 288, 288, 543, 570, 570, 591, 591, 613], "ζ = 1/2": [100, 107, 110, 141, 142, 159, 171, 174, 185, 190, 195, 198, 217, 218, 220, 235, 266, 309, 542, 555, 572, 589, 606, 607]}, "(0, 0, ζ)": {"ζ = 0": [0, 0, 0, 141, 141, 168, 168, 170, 170, 180, 200, 216, 216, 224, 237, 241, 241, 328, 524, 553, 553, 592, 592, 623], "ζ = 1/8*": [32, 34, 59, 131, 152, 155, 159, 181, 182, 183, 202, 216, 218, 222, 235, 238, 245, 326, 531, 549, 562, 586, 598, 621], "ζ = 1/4": [59, 70, 112, 122, 143, 147, 161, 185, 194, 195, 204, 214, 216, 221, 225, 242, 243, 317, 549, 550, 572, 581, 600, 615], "ζ = 3/8*": [81, 101, 111, 133, 138, 153, 162, 188, 203, 203, 204, 205, 215, 216, 225, 239, 256, 301, 555, 570, 573, 581, 597, 604], "ζ = 1/2": [98, 98, 120, 120, 149, 149, 180, 180, 199, 199, 208, 208, 214, 214, 232, 232, 279, 279, 564, 564, 588, 588, 590, 590]}}, "density_of_states": {"bin_width_cm-1": 40, "percent_of_modes": [0, 1, 8, 17, 18, 21, 3, 6, 0, 0, 0, 0, 0, 8, 10, 7]}, "mean_frequency_cm-1": 283, "mean_frequency_by_element_cm-1": {"Ni": 197, "N": 543}, "debye_temperature_of_the_mean_frequency_K": 543, "widest_gap_cm-1": 196, "branch_groups": [{"branches": 18, "range_cm-1": [0, 328], "kinetic_energy_percent": {"Ni": 97}}, {"branches": 6, "range_cm-1": [524, 623], "kinetic_energy_percent": {"N": 91}}], "zero_point_energy_meV_per_atom": 52.7, "vibrational_free_energy_meV_per_atom": {"50 K": 53, "100 K": 51, "200 K": 39, "298 K": 18, "600 K": -84, "1000 K": -276}, "vibrational_entropy_J_per_K_mol_atoms": {"50 K": 1.3, "100 K": 6.2, "200 K": 16.3, "298 K": 24.0, "600 K": 39.7, "1000 K": 52.1}, "isochoric_heat_capacity_J_per_K_mol_atoms": {"50 K": 3.7, "100 K": 10.9, "200 K": 17.8, "298 K": 20.8, "600 K": 23.7, "1000 K": 24.5}, "isochoric_specific_heat_at_298_K_J_per_g_K": 0.438, "mean_on_site_force_constant_N_per_m": {"Ni": 159, "N": 255}, "rms_displacement_along_one_axis_at_298_K_Å": {"Ni": 0.073, "N": 0.069}, "rms_displacement_along_one_axis_at_0_K_Å": {"Ni": 0.041, "N": 0.051}, "rms_displacement_by_axis_at_298_K_Å": {"Ni": {"c": 0.073, "perpendicular to c": 0.074}, "N": {"c": 0.069, "perpendicular to c": 0.07}}}, "structure": {"cell": {"a": 4.574, "c": 4.238}, "sites": [["Ni", "6g", 0.329, 0, 0], ["N", "2c", "1/3", "2/3", 0.25]], "relaxed_in": "r²SCAN", "starting_structure": "a calculated one from the Materials Project"}, "ground_state": {"method": "r²SCAN", "program": "dft", "energy_above_hull_meV_per_atom": 31, "magnetic_order": "none"}, "notes_on_the_results": {"notes": ["The zone's boundary is listed only where a wave doubles the cell. The softest mode there has 97% of its kinetic energy on Ni, and moves the atoms mostly perpendicular to c. Ni moves furthest."]}, "run_times": {"this_property": ["r²SCAN single point (8 atoms, 12×12×12 k-mesh): 24 s on 4 vCPUs (AMD EPYC).", "r²SCAN single point, 82 runs: from 29 s (8 atoms, 12×12×12 k-mesh) to 7.9 min (32 atoms, 432 k-points) on 16 vCPUs (AMD EPYC), summing to 4.9 h.", "phonopy, phonon spectrum and thermal properties from given force constants (8 atoms): 2 s on 4 vCPUs (Intel Xeon).", "phonopy, phonon density of states from given force constants (8 atoms): 2 s on 4 vCPUs (Intel Xeon).", "phonopy, phonon dispersion from given force constants (8 atoms): 1 s on 4 vCPUs (Intel Xeon).", "Together these used 78 vCPU-hours."]}}